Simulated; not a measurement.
{"formula": "Be2B", "space_group": "Fm-3m", "property": "the elastic constants, and the bulk, shear and Young's moduli", "method": {"name": "small strains, starting from the crystal as relaxed in r²SCAN", "program": "VASP 6.6.1", "run_in": "r²SCAN", "as_run": ["VASP strained the relaxed crystal, in r²SCAN."], "in_general": "The cell is strained slightly along each independent direction, its atoms are relaxed, and the elastic constants are read from the stresses, in the ground state's own method and magnetic order. The moduli are Hill's means for a dense polycrystal at 0 K. They say how a perfect crystal gives at first, and nothing of when it yields or breaks. Our DFT code, VASP or ABINIT gives the forces and stresses, and our own scripts fit the constants to them. Outside our DFT code they also relax the atoms, and they correct VASP's stress for its cutoff."}, "notes": ["VASP strained the relaxed crystal, in r²SCAN."], "values": {"bulk_modulus_in_GPa": 147, "shear_modulus_in_GPa": 120, "Young's_modulus_in_GPa": 282}, "structure": {"cell": {"a": 4.575}, "sites": [["Be", "8c", 0.25, 0.25, 0.25], ["B", "4a", 0, 0, 0]], "relaxed_in": "r²SCAN", "starting_structure": "a measured one from the Crystallography Open Database"}, "notes_on_the_results": {"notes": ["Elastic constants in GPa (atoms relaxed under strains of about 2%): C₁₁ = 270, C₁₂ = 85.6, C₄₄ = 142.", "A polycrystal, by Hill's mean: bulk modulus 147 GPa, shear modulus 120 GPa, Young's modulus 282 GPa, Poisson's ratio 0.18."]}, "run_times": {"this_calculation": ["The learned potential PET-OMat, finite-difference Hessian to precondition DFT's relaxation, 2 runs (3 atoms): 9 s each on 4 vCPUs (AMD EPYC).", "VASP, r²SCAN relaxation in a fixed cell for the elastic constants, 2 runs (3 atoms, 23×23×23 k-mesh, 3 steps): 2.1 to 2.5 min each on 16 vCPUs.", "Together these used 75 vCPU-minutes."]}}